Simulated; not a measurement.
{"formula": "C14H8Cl4K2O5", "space_group": "C2/c", "property": "band gap", "method": {"name": "HSE06, without phonons or spin–orbit coupling, but for the values that name the coupling", "program": "dft", "known_error": "In our tests on crystals other than halides to which it gave 4 to 6 eV, HSE06 missed 14 measured band gaps by 0.4 eV on average, nearly always too narrow, and 28 edges of absorption by as much, either way."}, "notes": ["Coordinates of k are in the reciprocal axes of the conventional cell."], "values": {"band_gap_eV": 4.65, "gap_type": "indirect", "valence_top_at": "zone-boundary point k = (0.5, 0.5, 0)", "conduction_bottom_at": "Γ", "least_direct_gap_eV": 4.82, "least_direct_gap_at": "zone-boundary point k = (1, 0, 0)", "band_gap_with_spin_orbit_eV": 4.65}, "structure": {"cell": {"a": 31.511, "b": 4.124, "c": 12.873, "beta": 94.52}, "sites": [["K", "8f", 0.0325, 0.2235, 0.3938], ["H", "8f", 0.0219, 0.3519, 0.7247], ["H", "8f", 0.1129, 0.057, 0.7583], ["H", "8f", 0.187, 0.2615, 0.7707], ["H", "8f", 0.2066, 0.2095, 0.9809], ["C", "8f", 0.071, 0.2874, 0.1127], ["C", "8f", 0.1168, 0.1814, 0.1124], ["C", "8f", 0.1336, -0.0001, 0.6976], ["C", "8f", 0.1439, 0.2496, 0.0346], ["C", "8f", 0.175, 0.1142, 0.7053], ["C", "8f", 0.186, 0.1466, 0.0412], ["C", "8f", 0.2009, 0.0373, 0.6265], ["O", "4e", 0, 0.792, 0.25], ["O", "8f", 0.0475, 0.2779, 0.029], ["O", "8f", 0.0591, 0.3701, 0.2002], ["Cl", "8f", 0.1273, 0.4753, 0.9243], ["Cl", "8f", 0.2469, 0.3258, 0.3651]], "relaxed_in": "r²SCAN+rVV10", "starting_structure": "a measured one from the Crystallography Open Database"}, "ground_state": {"method": "r²SCAN+rVV10", "program": "dft", "energy_above_hull_meV_per_atom": 253, "band_gap_eV": 3.82, "magnetic_order": "none"}, "notes_on_the_results": {"notes": ["Spin–orbit coupling doesn't change the gap in r²SCAN on this structure, and so is taken not to change HSE06's."]}, "run_times": {"this_property": ["HSE06 single point with band energies (66 atoms, 10 k-points, bands at 4 k-points): 35 s on 32 vCPUs (AMD EPYC).", "r²SCAN single point, 2 runs (66 atoms): 12 s (20 k-points) and 21 s (60 k-points) on 16 vCPUs (AMD EPYC).", "r²SCAN single point with band energies, 2 runs (66 atoms, 20 k-points): 26 s (bands at 33 k-points) and 32 s (bands at 39 k-points) on 16 vCPUs (AMD EPYC).", "r²SCAN+SOC single point with band energies (66 atoms, 20 k-points, with a search for the band edges over many further k-points): 52 s on 16 vCPUs (AMD EPYC).", "Together these used 57 vCPU-minutes.", "Of these, the runs added for a study of the band edges with spin–orbit coupling (methods run: r²SCAN, r²SCAN+SOC) used 38 vCPU-minutes.", "A calculation may also rest on runs that weren't added for it."]}}